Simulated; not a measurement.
{"formula": "Ca3Al3SbSi2O14", "space_group": "P321", "property": "Seebeck coefficient against doping and temperature", "of": {"carriers": "holes"}, "method": {"name": "Boltzmann equation at a constant relaxation time, on HSE06's bands with spin–orbit coupling, as our own script fitted them to its levels and r²SCAN's", "program": "The DFT code and BoltzTraP2 26.3.1", "known_error": "In our only tests with gaps over 1 eV in r²SCAN, on three oxides and TiCoSb, whose gaps reach 2.2 eV, it fell short of all 14 measured coefficients, typically by a third."}, "notes": ["BoltzTraP2 interpolated the bands from 52 k-points that symmetry leaves distinct, and misses further points near the edges by about 2 meV.", "Each mass is that of one parabolic band with as many holes and the same conductivity or Seebeck coefficient.", "The values without an axis are for grains of all orientations side by side.", "While one sign of carrier conducts, the coefficient depends on how the relaxation time changes with energy, and not on its length. The second set of values has scattering in proportion to the density of states, which in doped crystals missed measurements by more, nearly always falling short, and sometimes had the wrong sign.", "Doping only moves the Fermi level in the static crystal's bands, which is crude at 10²¹ per cm³. Phonon drag and polarons are left out, and whether the crystal can be so doped or so heated isn't calculated.", "The remaining notes are on the crystal's structure and ground state.", "The gap in r²SCAN is typically 20 to 30% too narrow, by our tests."], "caution": "Some of these results are doubtful; see the notes after them.", "structure": {"cell": {"a": 8.019, "c": 4.92}, "sites": [["Ca", "3e", 0.4254, 0, 0], ["Al", "3f", 0.7441, 0, 0.5], ["Sb", "1a", 0, 0, 0], ["Si", "2d", "1/3", "2/3", 0.4586], ["O", "2d", "1/3", "2/3", 0.7836], ["O", "6g", 0.0928, 0.227, 0.7608], ["O", "6g", 0.1562, 0.6849, 0.323]], "relaxed_in": "r²SCAN", "starting_structure": "a calculated one from the Materials Cloud three-dimensional crystals database, as copied in the data set Massive Atomic Diversity"}, "values": {"net_doping_per_cm3": [1e+18, 1e+19, 1e+20, 1e+21], "seebeck_coefficient_microvolt_per_K": {"300 K": [770, 571, 374, 180], "600 K": [835, 637, 439, 242], "900 K": [868, 670, 472, 274]}, "seebeck_coefficient_with_scattering_by_density_of_states_microvolt_per_K": {"300 K": [714, 516, 321, 150], "600 K": [806, 608, 410, 217], "900 K": [850, 652, 453, 257]}, "seebeck_coefficient_by_axis_microvolt_per_K": {"a": {"300 K": [756, 558, 360, 165], "600 K": [829, 631, 433, 237], "900 K": [870, 672, 473, 276]}, "c": {"300 K": [785, 587, 389, 197], "600 K": [841, 643, 444, 246], "900 K": [867, 669, 470, 271]}}, "conductivity_over_relaxation_time_1e18_per_ohm_m_s": {"300 K": [0.0034, 0.034, 0.33, 3.0], "600 K": [0.0025, 0.025, 0.24, 2.3], "900 K": [0.002, 0.02, 0.2, 1.9]}, "conductivity_over_relaxation_time_by_axis_1e18_per_ohm_m_s": {"a": {"300 K": [0.0027, 0.027, 0.27, 2.3], "600 K": [0.0018, 0.018, 0.18, 1.7], "900 K": [0.0014, 0.014, 0.14, 1.4]}, "c": {"300 K": [0.0047, 0.047, 0.47, 4.4], "600 K": [0.0038, 0.038, 0.38, 3.6], "900 K": [0.0031, 0.031, 0.31, 3.0]}}, "fermi_level_below_the_valence_band_top_eV": {"300 K": [-0.17, -0.11, -0.05, 0.02], "600 K": [-0.4, -0.28, -0.16, -0.03], "900 K": [-0.64, -0.46, -0.28, -0.1]}, "conductivity_mass_in_electron_masses": {"300 K": [8.4, 8.4, 8.5, 9.2], "600 K": [11, 11, 12, 12], "900 K": [14, 14, 14, 15]}, "seebeck_mass_in_electron_masses": {"300 K": [8.5, 8.5, 8.5, 8.1], "600 K": [7.1, 7.1, 7.0, 6.8], "900 K": [6.1, 6.1, 6.1, 5.9]}, "highest_power_factor_over_relaxation_time_1e10_W_per_m_K2_s": {"300 K": 9.9, "600 K": 14, "900 K": 14}, "doping_at_that_power_factor_per_cm3": {"300 K": 1e+21, "600 K": 1e+21, "900 K": 1e+21}, "seebeck_coefficient_at_that_power_factor_microvolt_per_K": {"300 K": 180, "600 K": 242, "900 K": 274}, "gap_of_these_bands_eV": 5.99}, "ground_state": {"method": "r²SCAN", "program": "dft", "energy_above_hull_meV_per_atom": 3, "magnetic_order": "none"}, "notes_on_the_results": {"notes": ["The holes are so heavy that they may hop rather than move in bands, which the calculation assumes.", "The bands are r²SCAN's, corrected by a fit to HSE06's own levels at 36 k-points. Near the edges the fit misses a point that is left out of it by about 2 meV, on average.", "The bands have a gap of 5.99 eV, against a gap of 4.90 eV in r²SCAN with spin–orbit coupling.", "Within 0.3 eV of their top, the valence bands have maxima at a point near k = (0, 0, 0.35) (2 valleys), at A (one valley, in one spin–orbit branch, 0.04 eV lower), at A (one valley, in one spin–orbit branch, 0.05 eV lower), at M (one valley, 0.10 eV lower) and further off at other points. Here k is in the reciprocal axes of the conventional cell. Valleys with a barrier of under 15 meV between them count as one. Where the coupling parts the spins, a valley that is named for a point may lie beside it.", "The highest power factor is sought among the dopings of 10¹⁷ to 10²¹ per cm³ that give the coefficient the carriers' own sign, and leave the Fermi level within 0.5 eV of the gap. At 300, 600 and 900 K it is still rising at one of those limits."]}, "run_times": {"this_property": ["r²SCAN+SOC single point with band energies, 5 runs (23 atoms, 36 k-points): from 15 s (bands at 3 k-points) to 58 s (bands at 58 k-points) on 16 vCPUs (AMD EPYC), summing to 2.3 min.", "Gaussian-process model of a hybrid's correction to the bands, 3 runs: 1 s each on 4 vCPUs (Intel Xeon), summing to 3 s.", "HSE06+SOC single point with band energies, 2 runs (23 atoms, 16 k-points, light settings): 7.0 min (bands at 12 k-points) and 8.2 min (bands at 18 k-points) on 16 vCPUs (AMD EPYC).", "BoltzTraP2, band interpolation and Boltzmann transport (23 atoms, 30 bands, 52 irreducible k-points): 7 s on 4 vCPUs (Intel Xeon).", "BoltzTraP2, band interpolation and search for valleys (23 atoms, 30 bands, 52 irreducible k-points): 2 s on 4 vCPUs (Intel Xeon).", "Together these used 4.7 vCPU-hours."]}}